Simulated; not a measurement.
{"formula": "MnCo4Al5", "space_group": "P4/mmm", "property": "relaxed structure and formation energy", "method": {"name": "r²SCAN", "program": "dft", "known_error": "On magnetic metals in our tests, it missed measured formation enthalpies by 0.08 eV per atom and volumes by 2% on average. Its competing phases and elements may have used one too. Put on one zero, their energies agreed within 0.13 meV per atom in nine of ten, but about one magnetic run in fifty ended in another state."}, "notes": ["A learned potential took the relaxation's first steps, and DFT finished it. No distortion of lower symmetry was looked for, except any that an order of spins or orbitals brings, so the crystal may be unstable against one.", "The hull is built from a list of measured and predicted phases of these elements, in the same method. Most of those were relaxed by a learned potential and then loosely by DFT, which in a few left the potential's cell as it was.", "In our tests the cohesive energies of 22 transition metals missed by 0.4 eV per atom on average, and a compound carries its elements' errors in proportion.", "The states at the Fermi level are averaged over about 0.1 eV.", "A label such as Co1 counts that element's sites, in the structure's order.", "The formation energy is relative to antiferromagnetic δ-Mn (lower in r²SCAN than its usual form), ferromagnetic fcc Co (lower in r²SCAN than its usual form) and fcc Al.", "Our list of phases has no other structure of this formula, so none was compared.", "r²SCAN puts the magnetic metals Cr, Fe and Co too low in energy beside many of their compounds, so one that has been made can seem unstable, most of all where that element is among its competing phases. In our tests, the formation energies of CoSb, Co₂P, Zr₂Co, HfCo₂, FeGe, FeSi and Cr₃Si lay about 0.1 to 0.2 eV per atom above measured ones, but those of Pt's alloys with Cr or Fe (CrPt₃, FePt, FePt₃ and Fe₃Pt) lay about as far below.", "r²SCAN can give a metal moments that are too large, or that the real one lacks, and can choose the wrong order."], "structure": {"cell": {"a": 2.855, "c": 14.416}, "sites": [["Mn", "1a", 0, 0, 0], ["Co", "2g", 0, 0, 0.2081], ["Co", "2g", 0, 0, 0.403], ["Al", "1d", 0.5, 0.5, 0.5], ["Al", "2h", 0.5, 0.5, 0.1136], ["Al", "2h", 0.5, 0.5, 0.306]], "relaxed_in": "r²SCAN", "before_relaxation": {"source": "a calculated one from the Alexandria database", "space_group": "P4/mmm", "cell": {"a": 2.845, "c": 14.672}, "sites": [["Mn", "1a", 0, 0, 0], ["Co", "2g", 0, 0, 0.207], ["Co", "2g", 0, 0, 0.4024], ["Al", "1d", 0.5, 0.5, 0.5], ["Al", "2h", 0.5, 0.5, 0.1098], ["Al", "2h", 0.5, 0.5, 0.3045]]}}, "values": {"formation_energy_eV_per_atom": -0.485, "energy_above_hull_meV_per_atom": 10, "cohesive_energy_eV_per_atom": 4.49, "band_gap_eV": 0.0, "states_at_fermi_level_per_eV_per_atom": 0.3, "unenhanced_sommerfeld_coefficient_mJ_per_K2_per_mol_of_atoms": 0.71, "density_g_per_cm3": 6.02, "volume_Å3_per_atom": 11.75, "magnetic_order": "antiferromagnetic", "kind_of_order_is_decided_in_this_method": true, "net_moment_μB_per_formula_unit": 0.0, "dimensions_of_bonding": 3, "is_polar": false, "nearest_neighbours_Å": {"Co–Al": 2.43, "Mn–Al": 2.6}, "neighbours": {"Mn": "8 Al at 2.60 Å and 4 Mn at 2.85 Å", "Co1": "8 Al (4 at 2.43 and 4 at 2.46 Å) and 5 Co (1 at 2.81 and 4 at 2.85 Å)", "Co2": "8 Al at 2.46 Å and 6 Co (1 at 2.80, 1 at 2.81 and 4 at 2.85 Å)", "Al1": "8 Co at 2.46 Å and 6 Al (2 at 2.80 and 4 at 2.85 Å)", "Al2": "4 Co at 2.43 Å, 4 Mn at 2.60 Å and 5 Al (1 at 2.77 and 4 at 2.85 Å)", "Al3": "8 Co at 2.46 Å and 6 Al (1 at 2.77, 1 at 2.80 and 4 at 2.85 Å)"}, "shortest_distances_of_other_pairs_Å": {"Mn–Co": 3.0}, "lowest_mixture_of_other_formulas": [{"formula": "CoAl", "space_group": "Pm-3m", "share_of_atoms": 0.8, "formation_energy_eV_per_atom": -0.537, "structure_is_from": "the Materials Project"}, {"formula": "MnAl", "space_group": "P4/mmm", "share_of_atoms": 0.2, "formation_energy_eV_per_atom": -0.324, "structure_is_from": "the Materials Project"}], "energy_above_that_mixture_meV_per_atom": 10}, "notes_on_the_results": {"notes": ["The relaxed crystal is itself among the listed phases, one from Alexandria.", "Its electrons could fill whole bands, but these overlap the next by at least 1.42 eV."]}, "run_times": {"relaxation_and_ground_state": ["The learned potential PET-OMat, first guess at the structure, which DFT may not use (10 atoms): 15 s on 4 vCPUs (Intel Xeon).", "r²SCAN single point (10 atoms, 72 k-points, spin-polarised): 1.7 min on 4 vCPUs (AMD EPYC).", "r²SCAN single point, 8 runs (20 atoms, spin-polarised): from 17 s to 2.7 min (both of those: 196 k-points, light settings) on 16 vCPUs (AMD EPYC), summing to 12 min.", "r²SCAN relaxation, 3 runs (spin-polarised): from 14 s (20 atoms, 243 k-points, 6 steps) to 23 s (20 atoms, 392 k-points, 4 steps) on 16 vCPUs (AMD EPYC), summing to 54 s.", "r²SCAN single point, 8 runs (10 atoms): from 10 s (392 k-points, light settings) to 21 s (784 k-points, spin-polarised) on 4 vCPUs (AMD EPYC), summing to 2.2 min.", "r²SCAN single point, 15 runs (spin-polarised): from 6 s (20 atoms, 200 k-points, light settings) to 51 s (40 atoms, 128 k-points, light settings) on 16 vCPUs, summing to 3.3 min.", "r²SCAN single point with band energies (20 atoms, 392 k-points, bands at 126 k-points, spin-polarised): 28 s on 16 vCPUs (AMD EPYC).", "Together these used 4.7 vCPU-hours."]}}